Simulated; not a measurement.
{"formula": "Fe2RhIr9", "space_group": "P4/mmm", "property": "magnetocrystalline anisotropy and orbital moments", "method": {"name": "r²SCAN with spin–orbit coupling, in the projected form, by second variation, summed by tetrahedra", "program": "dft", "known_error": "On 20 ferromagnetic metals in our tests, given their measured structures and orders, it had the measured easy direction for 16 and the anisotropy constant within a factor of two for 10, but another order can reverse its sign. r²SCAN has no unique form for spins that can tilt. On 60 random magnets with small cells, in the DFT code but with smearing, older PAW data and coarser k-meshes, the spin–orbit part in its multicollinear form, which we trust less, differed from the projected form's by a median of 21%, and had the other sign for 6. In the projected form, second variation came within 10% of self-consistent runs for 56 of the 58 of those that had both."}, "notes": ["With so heavy an element, second variation can be a third off a self-consistent result.", "The anisotropy is for 0 K, and includes the dipolar energy. We haven't tested the orbital moments against measurements.", "An element's sites are numbered as they come in the structure.", "The remaining notes are on the crystal's structure and ground state.", "r²SCAN puts the magnetic metals Cr, Fe and Co too low in energy beside many of their compounds, so one that has been made can seem unstable, most of all where that element is among its competing phases.", "r²SCAN can give a metal moments that are too large, or that the real one lacks, and can choose the wrong order."], "structure": {"cell": {"a": 3.813, "c": 11.465}, "sites": [["Fe", "2g", 0, 0, 0.3354], ["Rh", "1a", 0, 0, 0], ["Ir", "1c", 0.5, 0.5, 0], ["Ir", "2e", 0, 0.5, 0.5], ["Ir", "2h", 0.5, 0.5, 0.3341], ["Ir", "4i", 0, 0.5, 0.1674]], "relaxed_in": "r²SCAN", "starting_structure": "a calculated one from the Alexandria database"}, "values": {"anisotropy_constant_MJ_per_m3": 4.99, "anisotropy_energy_meV_per_magnetic_atom": 2.6, "easy_axis": "c", "hard_axis": "a", "direction_is_clear_of_the_k_point_error": true, "orbital_moments_μB": {"spins along c": {"Fe": 0.094, "Rh": 0.009, "Ir4": 0.005}, "spins along b": {"Fe": 0.099, "Rh": 0.003, "Ir4": -0.016}}}, "ground_state": {"method": "r²SCAN", "program": "dft", "energy_above_hull_meV_per_atom": 30, "magnetic_order": "antiferromagnetic"}, "notes_on_the_results": {"notes": ["In the calculated order, spins are opposed in all of the Fe–Fe pairs at 3.77 Å and in half at 3.81 Å. The real crystal's pattern can be another.", "Spin–orbit coupling is added to the collinear state by second variation. In r²SCAN the spin moments within atomic spheres are Fe ±3.24 μB.", "The easiest direction is c. Spins along b cost 2.60 meV per magnetic atom more, and along a, the hardest, 2.89. The barrier between the first two is K = 4.99 MJ/m³, to within about 0.28 from the k-points and how they are summed. The order has less symmetry than the crystal, and this is for the domain whose spins are reversed by the shortest step along b and kept by that along a.", "In meV per magnetic atom, the energy along b less that along c is made of +2.30 from spin–orbit coupling in second variation with smearing, +0.29 from removing the smearing and +0.02 from the dipolar fields between the atoms (without a sample's shape). Half the change in each element's spin–orbit energy is Fe −0.12, Rh +0.07, Ir +1.89. That splits what two elements cause together equally between them, and would add up to the first part if second order were exact.", "Orbital moments are means over a site's atoms, projected on orthogonalised (Löwdin) atomic orbitals, in second variation, and positive where parallel to the atom's spin.", "The dipolar part is summed over the spin density of the run without spin–orbit coupling. It leaves out each atom's field on itself, taking an atom to be all the points that lie nearest to it.", "In its projected form, r²SCAN sees the spin density only along the direction that is being tested, so a tilt of the spins away from that direction has no exchange field.", "The finest k-mesh has 4,050 points. The directions' energies are summed on it by tetrahedra, which have no smearing but converge more slowly with the k-mesh. The density, the spin and orbital moments and the elements' shares have a Gaussian smearing of 0.1 eV. The PAW data and the cutoff, of 627 eV, are the defaults of the DFT code."]}, "run_times": {"this_property": ["r²SCAN single point (24 atoms, 150 k-points, spin-polarised): 44 s on 16 vCPUs (Intel Xeon).", "NumPy and SciPy, dipolar sum over the spin density: 12 s on 16 vCPUs (Intel Xeon).", "r²SCAN single point with force-theorem magnetic anisotropy, continued from the converged state, 2 runs (24 atoms, 150 k-points, spin-polarised): 13 min (1,200-point k-mesh for the non-self-consistent bands) and 25 min (4,050-point k-mesh for the non-self-consistent bands) on 16 vCPUs (Intel Xeon).", "Together these used 10 vCPU-hours."]}}